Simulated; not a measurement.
{"reaction": "Ti(NMe2)3(OSiMe3) → Ti(NMe2)3 + OSiMe3", "what": "Loss of OSiMe3 from tris(dimethylamido)(trimethylsiloxo)titanium as a radical, in the gas", "ligands": {"NMe2": "dimethylamido", "OSiMe3": "trimethylsiloxo"}, "about": "Each species is calculated as one uncharged molecule in vacuum, in its lowest form found, whatever its form in a real solid, liquid or vapour. Molecules are chosen to fill series, and some have never been made.", "series": ["Loss of OSiMe3 from M(NMe2)3(OSiMe3) as a radical, in the gas", "Loss of X from Ti(NMe2)3X as a radical, in the gas", "Loss of OSiMe3 from Ti(OSiMe3)Z3 as a radical, in the gas"], "method": {"program": "The DFT code, in Gaussian basis sets, with all electrons and scalar relativity (X2C).", "structures": "Shapes, conformers and spins were searched with the learned potential OrbMol-v2. The lowest few of each spin were then relaxed in PBE0-D3(BJ), which also gave the harmonic vibrations. That used x2c-TZVPPall on C and H, and the energies' basis on other atoms.", "energies": "Single points on those structures, each with a search for lower electronic states, in x2c-TZVPPall (quadruple zeta from K on) with added diffuse functions, and with no counterpoise correction. Open shells are unrestricted, and so is a singlet where that lowers it. Each species has the spin that is lowest in ωB97M-V, which is the main method. ωB97M(2) is a double hybrid. Its second-order term can fail badly for a partly filled d shell, above all in the first row.", "CCSD(T)": "On restricted Hartree–Fock orbitals, in x2c-TZVPPall, plus MP2's change on going to x2c-QZVPPall with added diffuse functions. Hf to Hg instead have cc-pwCVTZ-PP and cc-pwCVQZ-PP, with core potentials. The valence is correlated, with any shells just under it, and the rest is frozen. It isn't extrapolated to a complete basis.", "thermal_terms": "An ideal gas at 1 bar, of rigid rotors with PBE0-D3(BJ)'s unscaled harmonic vibrations. The entropy of modes under about 100 cm⁻¹ is damped by Grimme's formula. Only one conformer counts, so entropies and free energies of floppy molecules are rough. All the methods share these terms, and the spin–orbit shift.", "charges_and_bond_orders": "Intrinsic charges and spin populations come from the DFT code's own form of intrinsic atomic orbitals, and bond orders are Wiberg–Mayer indices in similar orbitals.", "spin_orbit_coupling": "Only degenerate radicals' first-order lowering is counted, from their PBE0 orbitals, or for a free atom from the DFT code's built-in PBE atom."}, "check_against_measurements": "This reaction counts as unchecked, as the check had too few cases like it. On 30 measured transition metals' bond enthalpies (nearly all to F, Cl or methyl, and none of them to Zr or Hf), ωB97M-V is off by a mean of 18 kJ/mol (4.8%), and passes the marks that were set beforehand.", "check_of_the_search": "Of 139 random reactions that were searched again, with 2.5 times the effort and other random starts, 0 of 263 species and 2 of 32 saddles came out over 4 kJ/mol lower. The largest fall in a barrier was 41 kJ/mol (13%). The reaction enthalpies moved by a mean of 0.1 kJ/mol (0.04%). That leaves out 1 whose repeat hadn't ended.", "doubts": ["Some of these results are doubtful; see the notes after them."], "products_less_reactants": {"enthalpy_at_298_K_kJ_per_mol": {"ωB97M-V": 505.1, "PBE0-D3(BJ)": 501.5, "r²SCAN-D4": 515.0, "ωB97M(2)": 531.1, "CCSD(T)": 542.2}, "agreement": "The 5 values agree on its sign. They span 41 kJ/mol, or 8% of ωB97M-V's.", "its_parts_kJ_per_mol": {"ωB97M-V electronic energy": 514.2, "spin–orbit shift": -0.7, "PBE0-D3(BJ) zero-point energy": -8.9, "heating to 298 K": 0.5}, "PBE0-D3(BJ)_entropy_at_298_K_J_per_mol_K": 181, "ωB97M-V_Gibbs_energy_at_1_bar_kJ_per_mol": {"298 K": 451, "500 K": 412, "700 K": 372}, "D3(BJ)_dispersion's_part_of_PBE0's_value_kJ_per_mol": 24.4}, "the_broken_bond_in_PBE0-D3(BJ)": {"ligand": "OSiMe3", "distances_Å": {"Ti–O": 1.826}, "bond_order": 0.84, "relaxed_force_constant_N_per_m": 327, "ligand's_intrinsic_charge_e": -0.46, "ligand's_Bader_charge_e": -0.66, "electronic_energy_to_part_the_unrelaxed_fragments_kJ_per_mol": 551, "their_relaxation_afterwards_kJ_per_mol": {"the rest": -33, "the ligand": -6}}, "ceilings_on_the_rate": {"method": "A rough ceiling, as no path was searched: the equilibrium constant, times the rate at which the two products would rejoin if every collision of hard spheres 5 Å across did so, and at most kT/h. A barrier to rejoining, a change of spin or the need to line up makes the real rate lower, perhaps by powers of ten. It's the forward rate alone, in the high-pressure limit, so a small molecule at a reactor's pressure can be far slower, and a surface far faster. The rates aren't checked against measurements, and an error of 10 kJ/mol changes one 8-fold at 300 °C. The methods share their entropies, whose error can be tenfold too, and isn't in the spread.", "200 °C": {"log10_of_the_rate_per_s": {"ωB97M-V": -36.3, "PBE0-D3(BJ)": -35.9, "r²SCAN-D4": -37.4, "ωB97M(2)": -39.2, "CCSD(T)": -40.4}, "spread_across_methods_in_powers_of_ten": 4.5, "in_ωB97M-V": {"set_by": "the products' parting", "ΔH_kJ_per_mol": 503, "log10_of_the_prefactor_of_exp(−ΔH/RT)_per_s": 19.2}}, "300 °C": {"log10_of_the_rate_per_s": {"ωB97M-V": -26.5, "PBE0-D3(BJ)": -26.2, "r²SCAN-D4": -27.4, "ωB97M(2)": -28.9, "CCSD(T)": -29.9}, "spread_across_methods_in_powers_of_ten": 3.7, "in_ωB97M-V": {"set_by": "the products' parting", "ΔH_kJ_per_mol": 502, "log10_of_the_prefactor_of_exp(−ΔH/RT)_per_s": 19.2}}, "400 °C": {"log10_of_the_rate_per_s": {"ωB97M-V": -19.7, "PBE0-D3(BJ)": -19.4, "r²SCAN-D4": -20.4, "ωB97M(2)": -21.7, "CCSD(T)": -22.6}, "spread_across_methods_in_powers_of_ten": 3.2, "in_ωB97M-V": {"set_by": "the products' parting", "ΔH_kJ_per_mol": 501, "log10_of_the_prefactor_of_exp(−ΔH/RT)_per_s": 19.2}}}, "species": [{"species": "Ti(NMe2)3(OSiMe3)", "name": "tris(dimethylamido)(trimethylsiloxo)titanium", "formula": "C9H27N3OSiTi", "spin": "singlet", "starts_relaxed": {"by the learned potential": 40, "by DFT, until clearly higher": 2}, "in_PBE0-D3(BJ)": {"bonds_to_the_centre": [{"ligand": "NMe2", "count": 3, "distances_Å": {"Ti–N": 1.89}, "bond_order": 0.99, "relaxed_force_constant_N_per_m": 315, "ligand's_intrinsic_charge_e": -0.31}, {"ligand": "OSiMe3", "count": 1, "distances_Å": {"Ti–O": 1.826}, "bond_order": 0.84, "relaxed_force_constant_N_per_m": 327, "ligand's_intrinsic_charge_e": -0.46}], "angles_degrees": {"N–Ti–N": [107], "N–Ti–O": [112]}, "centre's_charge_e": {"intrinsic": 1.37, "Bader": 2.17}, "dipole_moment_D": 0.67, "highest_filled_level_eV": -6.02, "orbital_gap_eV": 5.62, "zero_point_energy_kJ_per_mol": 945.2, "entropy_at_298_K_J_per_mol_K": 704, "strongest_harmonic_infrared_bands_[cm⁻¹,km/mol]": [[983, 717], [993, 434], [1025, 328], [2970, 669], [3005, 251]], "atoms_Å": "Ti 0.000 0.000 0.000; C -0.013 -0.791 -2.724; N 0.421 -1.189 -1.407; C 1.178 -2.410 -1.409; H -0.666 -1.549 -3.180; H -0.577 0.145 -2.683; H 0.837 -0.634 -3.404; H 1.494 -2.661 -0.397; H 2.074 -2.331 -2.041; H 0.584 -3.250 -1.798; C 0.433 -1.261 2.715; N 0.923 -0.615 1.529; C 2.336 -0.336 1.582; H 0.621 -0.657 3.614; H 0.922 -2.233 2.872; H -0.641 -1.432 2.637; H 2.925 -1.259 1.686; H 2.671 0.163 0.668; H 2.594 0.317 2.428; C -2.797 -1.134 -0.131; N -1.849 -0.166 0.349; C -2.451 0.860 1.164; H -2.299 -1.874 -0.758; H -3.595 -0.662 -0.722; H -3.284 -1.665 0.700; H -1.702 1.590 1.486; H -2.914 0.439 2.067; H -3.231 1.409 0.617; C 3.018 2.902 -0.849; Si 1.163 3.049 -1.045; C 0.541 4.557 -0.132; C 0.730 3.175 -2.860; O 0.451 1.720 -0.415; H 3.294 2.823 0.205; H 3.393 2.015 -1.363; H 3.532 3.772 -1.265; H 0.992 5.472 -0.522; H -0.543 4.649 -0.228; H 0.778 4.491 0.932; H 1.095 2.304 -3.408; H -0.353 3.230 -2.999; H 1.171 4.066 -3.313"}}, {"species": "Ti(NMe2)3", "name": "tris(dimethylamido)titanium", "formula": "C6H18N3Ti", "spin": "doublet", "⟨S²⟩_in_ωB97M-V": 0.754, "starts_relaxed": {"by the learned potential": 32, "by DFT, until clearly higher": 1}, "in_PBE0-D3(BJ)": {"bonds_to_the_centre": [{"ligand": "NMe2", "count": 3, "distances_Å": {"Ti–N": 1.912}, "bond_order": 0.94, "relaxed_force_constant_N_per_m": 294, "ligand's_intrinsic_charge_e": -0.37}], "angles_degrees": {"N–Ti–N": [120]}, "centre's_charge_e": {"intrinsic": 1.12, "Bader": 1.73}, "centre's_intrinsic_spin_population": 1.11, "dipole_moment_D": 0.0, "highest_filled_level_eV": -4.65, "orbital_gap_eV": 4.0, "zero_point_energy_kJ_per_mol": 640.9, "entropy_at_298_K_J_per_mol_K": 517, "strongest_harmonic_infrared_bands_[cm⁻¹,km/mol]": [[599, 210], [991, 456], [1292, 172], [2966, 762], [3002, 274]], "atoms_Å": "Ti 0.000 0.000 0.000; C 2.470 1.646 0.042; N 1.031 1.610 0.056; C 0.455 2.928 0.118; H 2.889 0.636 0.031; H 2.859 2.181 -0.837; H 2.869 2.151 0.934; H 0.750 3.463 1.033; H -0.637 2.882 0.096; H 0.770 3.545 -0.736; C -2.789 -0.985 0.243; N -1.807 -0.005 0.630; C -2.342 0.972 1.542; H -2.372 -1.697 -0.473; H -3.659 -0.514 -0.237; H -3.162 -1.555 1.107; H -2.731 0.500 2.455; H -1.574 1.685 1.849; H -3.170 1.542 1.092; C 1.922 -1.640 -1.560; N 0.781 -1.607 -0.683; C 0.298 -2.927 -0.370; H 1.687 -2.147 -2.507; H 2.773 -2.170 -1.108; H 2.254 -0.629 -1.811; H -0.545 -2.882 0.324; H -0.036 -3.466 -1.269; H 1.077 -3.539 0.106"}}, {"species": "OSiMe3", "name": "trimethylsiloxyl radical", "formula": "C3H9OSi", "smiles": "C[Si](C)(C)[O]", "spin": "doublet", "⟨S²⟩_in_ωB97M-V": 0.754}], "notes_on_the_results": {"doubts": ["ωB97M-V's reaction energy is 37 kJ/mol below CCSD(T)'s 551 (both electronic), so the main value is unsure."]}, "run_times": ["search over shapes, conformers and spins, with the learned potential OrbMol-v2, 3 runs (14 to 42 atoms): 21 to 570 s each on 4 vCPUs (AMD EPYC).", "PBE0-D3(BJ) relaxations and vibrations, in the DFT code, 2 runs (28 to 42 atoms): 239 to 996 s each on 16 vCPUs (AMD EPYC).", "single points in four functionals, with PBE0's charges and bond orders, in the DFT code, 2 runs (28 to 42 atoms): 211 to 367 s each on 16 vCPUs (AMD EPYC).", "PBE0-D3(BJ) relaxations and vibrations, in the DFT code (14 atoms): 65 s on 4 vCPUs (AMD EPYC).", "single points in four functionals, with PBE0's charges and bond orders, in the DFT code (14 atoms): 90 s on 4 vCPUs (AMD EPYC).", "CCSD(T) in a triple-zeta basis, and MP2 in a quadruple-zeta one, in the DFT code, 2 runs (28 to 42 atoms): 116 to 172 s each on one H200.", "CCSD(T) in a triple-zeta basis, and MP2 in a quadruple-zeta one, in the DFT code (14 atoms): 172 s on 16 vCPUs (AMD EPYC).", "PBE0-D3(BJ) single points of the two unrelaxed fragments, in the DFT code (28 atoms): 22 s on 16 vCPUs (AMD EPYC)."]}